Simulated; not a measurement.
{"material": "Sn(100) on Ta₂O₅(110) (B-type pentoxide structure)", "family": "metal films on oxides and halides", "design": {"metal": "Sn(100)", "substrate": "Ta2O5(110)"}, "interface": "Sn(100) on Ta₂O₅(110) (B-type pentoxide structure)", "metal_structure": "β-tin", "model": "A clean film on a clean face, at 0 K. It is strained to a common cell with at least six of its atoms to a layer, and never to a smaller one or a multiple of that, even where the two lattices match, so it usually meets the face at many different sites. The work of adhesion is the work to part them, or twice the metal's surface energy if that is less. The contact angle follows from it by the Young–Dupré equation.", "method": "r²SCAN+rVV10 with PAW at 450 eV, in the DFT code. The learned potential PET-MAD searched for the face's reconstruction and the film's placing, and DFT relaxed the lowest that it found, with the ceramic's lower half held and the film's outer layers rigid. There is no dipole correction. Each material's crystal and surface energy, and an insulator's band edges, were calculated once beforehand, and aren't among this design's timed runs.", "check_against_measurements": {"summary": "The work of adhesion was compared with published wetting, mostly read at second hand (Harding 1970, Ogino 1973, Li 1992, Gladkikh 2015, and others). Nearly all is of liquid drops, whose works were divided by 0.78, the median ratio of the liquids' measured tensions to the calculated surface energies. On 46 pairs, changes were 0.73 J/m² off, against 0.84 for predicting none, but changes of substrate alone were no better than predicting none, and Fe, Co and Ni on silica came out about 1 J/m² too low. So the least change is supported only for a change of metal. A single contact angle, fitted to all pairs, does better, at 0.60. Pairs that reacted in the laboratory were left out, though some are allowed here, such as Ti on MgO. The angle was not scored, and the height and the barrier are unchecked. Three pairs that were found later, on Y₂O₃ and BaTiO₃, were missed by 0.4 to 0.6 J/m², and leave those figures nearly as they are. Only 16 of the listed crystals were compared, so the rest are unchecked, as are films of Sb, Bi and compounds.", "properties": {"work of adhesion": {"bar": "missed, with an error in a change of 0.73 J/m² where at most 0.45 was allowed, and 73% of signs right where 80% were needed", "least_change_taken_as_resolved": "0.8 J/m²"}}, "failed": {"a work of adhesion's change between two substrates": "an error in a change of 0.68 J/m², against a bar of 0.45 and 0.60 for predicting no change"}}, "warnings": ["There is no Hubbard U, and no spin unless the metal is a magnet, so electrons that pass to the oxide's cations are poorly described."], "work_of_adhesion_J_per_m2": 0.63, "work_to_part_J_per_m2": 0.63, "work_to_part_before_sides_relax_J_per_m2": 0.84, "work_to_part_by_PET_MAD_J_per_m2": 0.28, "given_back_as_sides_relax_J_per_m2": {"film": 0.03, "ceramic": 0.18}, "contact_angle_degrees": 87, "metal_surface_energy_J_per_m2": 0.59, "ceramic_surface_energy_mean_of_both_faces_J_per_m2": 1.43, "first_layer_above_highest_ceramic_atom_angstrom": 2.36, "first_layer_to_nearest_ceramic_atom": {"Sn–O": {"least_angstrom": 2.33, "mean_angstrom": 3.09, "film_atoms": 12, "film_atoms_near_the_least": 4, "near_means_within_angstrom": 0.35}, "Sn–Ta": {"least_angstrom": 2.93, "mean_angstrom": 3.68, "film_atoms": 12, "film_atoms_near_the_least": 2, "near_means_within_angstrom": 0.35}}, "in_the_top_angstrom_of_a_cell_of_the_bare_face": "2 O and 1 Ta", "area_angstrom2": 110.0, "film_principal_strains": [0.0323, -0.0406], "angle_as_laid_between_film_shortest_in_plane_bond_and_face_shortest_repeat_degrees": 34.1, "k_mesh": [4, 2, 1], "electron_barrier_with_HSE06_edges_eV": 1.75, "ceramic_HSE06_gap_on_its_mesh_eV": 4.79, "barrier_range_over_the_middle_atoms_eV": 0.74, "barrier_definition": "The bulk's HSE06 conduction edge, lined up on the electrostatic potential at the slab's middle atoms, less the slab's r²SCAN+rVV10 Fermi level. The range is the span of those atoms' line-ups. That span is between single sites of a thin, relaxed slab, and isn't the mean's error. In 173 test designs the innermost atoms alone moved the mean by at most about 0.25 eV.", "bulk_HSE06_and_r2SCAN_edges_seconds_on_16_CPUs": 100, "crystals": ["Ta₂O₅ is indexed in C2/c, with a = 12.782 Å, b = 4.846 Å, c = 5.512 Å, β = 104.2°, as DFT relaxed it. It started from the Crystallography Open Database's entry 1528678, of Nb2O5, which PET-MAD relaxed first."], "structure_relaxed_by_PET_MAD": {"cell_angstrom": [[-1.569, 6.652, 0.0], [-14.968, -6.652, 0.0], [0.0, 0.0, 30.73]], "elements": ["O", "O", "O", "Ta", "Ta", "Ta", "O", "O", "O", "O", "O", "O", "O", "O", "O", "Ta", "Ta", "Ta", "O", "O", "O", "O", "O", "O", "Ta", "Ta", "Ta", "O", "O", "O", "O", "O", "O", "O", "O", "O", "Ta", "Ta", "Ta", "O", "O", "O", "O", "O", "O", "Ta", "Ta", "Ta", "O", "O", "O", "O", "O", "O", "O", "O", "O", "Ta", "Ta", "Ta", "O", "O", "O", "O", "O", "O", "Ta", "Ta", "Ta", "O", "O", "O", "O", "O", "O", "O", "O", "O", "Ta", "Ta", "Ta", "O", "O", "O", "Sn", "Sn", "Sn", "Sn", "Sn", "Sn", "Sn", "Sn", "Sn", "Sn", "Sn", "Sn", "Sn", "Sn", "Sn", "Sn", "Sn", "Sn", "Sn", "Sn", "Sn", "Sn", "Sn", "Sn", "Sn", "Sn", "Sn", "Sn", "Sn", "Sn", "Sn", "Sn", "Sn", "Sn", "Sn", "Sn", "Sn", "Sn", "Sn", "Sn", "Sn", "Sn", "Sn", "Sn", "Sn", "Sn", "Sn", "Sn"], "positions_angstrom": [[-9.73, -2.025, 5.5], [-5.786, 4.627, 5.5], [-15.242, -2.025, 5.5], [-9.242, -3.819, 6.097], [-5.298, 2.833, 6.097], [-14.754, -3.819, 6.097], [-10.748, 0.993, 5.628], [-5.236, 0.993, 5.628], [-14.692, -5.659, 5.628], [-8.3, 0.576, 6.55], [-2.788, 0.576, 6.55], [-13.812, 0.576, 6.55], [-9.126, 3.075, 6.663], [-3.614, 3.075, 6.663], [-13.07, -3.577, 6.663], [-9.948, -0.536, 6.748], [-4.436, -0.536, 6.748], [-15.46, -0.536, 6.748], [-6.466, 2.713, 7.479], [-0.954, 2.713, 7.479], [-10.41, -3.94, 7.479], [-5.951, -1.152, 7.644], [-2.007, 5.5, 7.644], [-11.463, -1.152, 7.644], [-8.13, 1.831, 7.968], [-2.618, 1.831, 7.968], [-12.074, -4.821, 7.968], [-8.76, -1.448, 8.106], [-4.816, 5.204, 8.106], [-14.272, -1.448, 8.106], [-9.932, 0.964, 8.439], [-4.42, 0.964, 8.439], [-13.876, -5.688, 8.439], [-7.142, 0.627, 9.082], [-1.63, 0.627, 9.082], [-12.654, 0.627, 9.082], [-7.254, -1.483, 9.203], [-3.31, 5.169, 9.203], [-12.766, -1.483, 9.203], [-8.459, 3.295, 9.241], [-2.947, 3.295, 9.241], [-12.403, -3.357, 9.241], [-9.626, -3.677, 10.27], [-5.652, 2.996, 10.242], [-15.126, -3.676, 10.248], [-10.88, 1.147, 10.202], [-5.367, 1.164, 10.197], [-14.834, -5.506, 10.188], [-5.458, -1.028, 10.277], [-1.517, 5.615, 10.28], [-10.963, -1.036, 10.271], [-8.181, -1.326, 10.95], [-4.23, 5.344, 10.959], [-13.689, -1.348, 10.963], [-9.318, 1.136, 11.24], [-3.81, 1.137, 11.252], [-13.261, -5.541, 11.205], [-9.995, -2.16, 11.474], [-6.06, 4.492, 11.462], [-15.519, -2.179, 11.469], [-6.582, 0.821, 11.719], [-1.08, 0.813, 11.737], [-12.096, 0.779, 11.734], [-7.602, 3.571, 12.174], [-2.13, 3.588, 12.179], [-11.604, -2.981, 12.192], [-8.165, 0.203, 12.507], [-2.665, 0.215, 12.524], [-13.709, 0.199, 12.49], [-8.908, -3.364, 12.869], [-4.932, 3.293, 12.834], [-14.435, -3.369, 12.862], [-9.813, -0.872, 12.846], [-4.3, -0.883, 12.849], [-15.333, -0.897, 12.844], [-7.329, -1.203, 13.68], [-3.391, 5.463, 13.745], [-12.905, -1.194, 13.904], [-7.274, -3.096, 13.545], [-3.334, 3.555, 13.563], [-12.801, -3.175, 13.561], [-8.314, 1.555, 13.943], [-2.836, 1.596, 13.959], [-12.357, -5.075, 13.8], [-19.242, 1.387, 16.215], [-16.94, 3.674, 16.327], [-21.5, -0.668, 16.378], [-23.718, -2.878, 16.487], [-27.557, 1.524, 16.484], [-29.747, -0.683, 16.025], [-21.968, 3.072, 16.327], [-19.647, 5.164, 16.332], [-24.241, 0.919, 16.038], [-26.378, -1.331, 16.43], [-28.575, -3.532, 16.447], [-30.909, -5.891, 16.371], [-20.024, 4.827, 19.356], [-16.22, 0.408, 19.295], [-22.237, 2.615, 19.258], [-24.493, 0.443, 19.37], [-26.731, -1.79, 19.347], [-28.999, -3.995, 19.329], [-18.862, 1.972, 19.398], [-31.616, -2.445, 19.251], [-21.07, -0.232, 19.286], [-23.291, -2.433, 19.338], [-27.128, 2.013, 19.358], [-29.37, -0.231, 19.383], [-19.334, 1.478, 22.296], [-17.101, 3.696, 22.296], [-21.568, -0.739, 22.296], [-23.801, -2.956, 22.296], [-27.602, 1.478, 22.296], [-29.836, -0.739, 22.296], [-21.794, 3.141, 22.296], [-19.56, 5.359, 22.296], [-24.027, 0.924, 22.296], [-26.26, -1.294, 22.296], [-28.493, -3.511, 22.296], [-30.727, -5.728, 22.296], [-20.118, 4.804, 25.23], [-16.317, 0.37, 25.23], [-22.352, 2.587, 25.23], [-24.585, 0.37, 25.23], [-26.818, -1.848, 25.23], [-29.052, -4.065, 25.23], [-18.776, 2.033, 25.23], [-31.511, -2.402, 25.23], [-21.009, -0.185, 25.23], [-23.242, -2.402, 25.23], [-27.044, 2.033, 25.23], [-29.278, -0.185, 25.23]]}, "structure_relaxed_by_DFT": {"cell_angstrom": [[-1.569, 6.652, 0.0], [-14.968, -6.652, 0.0], [0.0, 0.0, 30.73]], "elements": ["O", "O", "O", "Ta", "Ta", "Ta", "O", "O", "O", "O", "O", "O", "O", "O", "O", "Ta", "Ta", "Ta", "O", "O", "O", "O", "O", "O", "Ta", "Ta", "Ta", "O", "O", "O", "O", "O", "O", "O", "O", "O", "Ta", "Ta", "Ta", "O", "O", "O", "O", "O", "O", "Ta", "Ta", "Ta", "O", "O", "O", "O", "O", "O", "O", "O", "O", "Ta", "Ta", "Ta", "O", "O", "O", "O", "O", "O", "Ta", "Ta", "Ta", "O", "O", "O", "O", "O", "O", "O", "O", "O", "Ta", "Ta", "Ta", "O", "O", "O", "Sn", "Sn", "Sn", "Sn", "Sn", "Sn", "Sn", "Sn", "Sn", "Sn", "Sn", "Sn", "Sn", "Sn", "Sn", "Sn", "Sn", "Sn", "Sn", "Sn", "Sn", "Sn", "Sn", "Sn", "Sn", "Sn", "Sn", "Sn", "Sn", "Sn", "Sn", "Sn", "Sn", "Sn", "Sn", "Sn", "Sn", "Sn", "Sn", "Sn", "Sn", "Sn", "Sn", "Sn", "Sn", "Sn", "Sn", "Sn"], "positions_angstrom": [[-9.73, -2.025, 5.5], [-5.786, 4.627, 5.5], [-15.242, -2.025, 5.5], [-9.242, -3.819, 6.097], [-5.298, 2.833, 6.097], [-14.754, -3.819, 6.097], [-10.748, 0.993, 5.628], [-5.236, 0.993, 5.628], [-14.692, -5.659, 5.628], [-8.3, 0.576, 6.55], [-2.788, 0.576, 6.55], [-13.812, 0.576, 6.55], [-9.126, 3.075, 6.663], [-3.614, 3.075, 6.663], [-13.07, -3.577, 6.663], [-9.948, -0.536, 6.748], [-4.436, -0.536, 6.748], [-15.46, -0.536, 6.748], [-6.466, 2.713, 7.479], [-0.954, 2.713, 7.479], [-10.41, -3.94, 7.479], [-5.951, -1.152, 7.644], [-2.007, 5.5, 7.644], [-11.463, -1.152, 7.644], [-8.13, 1.831, 7.968], [-2.618, 1.831, 7.968], [-12.074, -4.821, 7.968], [-8.76, -1.448, 8.106], [-4.816, 5.204, 8.106], [-14.272, -1.448, 8.106], [-9.932, 0.964, 8.439], [-4.42, 0.964, 8.439], [-13.876, -5.688, 8.439], [-7.142, 0.627, 9.082], [-1.63, 0.627, 9.082], [-12.654, 0.627, 9.082], [-7.254, -1.483, 9.203], [-3.31, 5.169, 9.203], [-12.766, -1.483, 9.203], [-8.459, 3.295, 9.241], [-2.947, 3.295, 9.241], [-12.403, -3.357, 9.241], [-9.617, -3.674, 10.233], [-5.635, 2.99, 10.195], [-15.127, -3.682, 10.214], [-10.886, 1.144, 10.213], [-5.381, 1.15, 10.209], [-14.842, -5.516, 10.2], [-5.453, -1.033, 10.25], [-1.517, 5.607, 10.254], [-10.97, -1.036, 10.251], [-8.181, -1.335, 10.926], [-4.219, 5.336, 10.943], [-13.693, -1.35, 10.942], [-9.329, 1.111, 11.228], [-3.817, 1.103, 11.248], [-13.27, -5.556, 11.196], [-9.993, -2.167, 11.456], [-6.058, 4.468, 11.433], [-15.519, -2.194, 11.456], [-6.598, 0.822, 11.702], [-1.088, 0.795, 11.732], [-12.112, 0.787, 11.724], [-7.585, 3.566, 12.114], [-2.139, 3.589, 12.134], [-11.596, -2.989, 12.141], [-8.166, 0.197, 12.549], [-2.67, 0.183, 12.53], [-13.707, 0.184, 12.509], [-8.953, -3.362, 12.84], [-4.936, 3.271, 12.769], [-14.47, -3.372, 12.826], [-9.821, -0.875, 12.837], [-4.304, -0.916, 12.841], [-15.361, -0.894, 12.822], [-7.329, -1.215, 13.656], [-3.42, 5.422, 13.784], [-12.938, -1.206, 13.846], [-7.291, -3.128, 13.469], [-3.342, 3.503, 13.519], [-12.811, -3.176, 13.5], [-8.352, 1.588, 13.872], [-2.863, 1.574, 13.903], [-12.394, -5.08, 13.782], [-19.472, 1.339, 16.302], [-17.133, 3.657, 16.101], [-21.646, -0.784, 16.202], [-23.936, -3.032, 16.399], [-27.707, 1.433, 16.428], [-29.948, -0.774, 16.084], [-21.844, 3.177, 16.203], [-19.557, 5.424, 16.267], [-24.042, 1.017, 16.236], [-26.276, -1.21, 16.363], [-28.438, -3.353, 16.341], [-30.834, -5.736, 16.235], [-20.064, 4.857, 19.223], [-16.287, 0.425, 19.131], [-22.291, 2.614, 19.082], [-24.566, 0.407, 19.2], [-26.812, -1.782, 19.222], [-29.059, -4.012, 19.133], [-18.838, 2.036, 19.253], [-31.616, -2.412, 19.008], [-21.059, -0.212, 19.114], [-23.258, -2.375, 19.157], [-27.096, 2.048, 19.254], [-29.348, -0.159, 19.195], [-19.362, 1.482, 22.141], [-17.128, 3.7, 22.141], [-21.595, -0.735, 22.141], [-23.828, -2.952, 22.141], [-27.63, 1.482, 22.141], [-29.863, -0.735, 22.141], [-21.821, 3.145, 22.141], [-19.588, 5.363, 22.141], [-24.054, 0.928, 22.141], [-26.287, -1.29, 22.141], [-28.521, -3.507, 22.141], [-30.754, -5.724, 22.141], [-20.146, 4.808, 25.075], [-16.344, 0.374, 25.075], [-22.379, 2.591, 25.075], [-24.612, 0.374, 25.075], [-26.846, -1.844, 25.075], [-29.079, -4.061, 25.075], [-18.803, 2.037, 25.075], [-31.538, -2.398, 25.075], [-21.037, -0.181, 25.075], [-23.27, -2.398, 25.075], [-27.072, 2.037, 25.075], [-29.305, -0.181, 25.075]]}, "run_times": ["search of a film's placings with PET-MAD (132 atoms): 143 s on 16 vCPUs (AMD EPYC).", "r²SCAN+rVV10 relaxation of a slab, 5 runs (48 to 132 atoms): 43 to 434 s each on 16 vCPUs (AMD EPYC).", "r²SCAN+rVV10 levels of a slab (132 atoms): 167 s on 16 vCPUs (AMD EPYC)."]}